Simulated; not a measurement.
{"material": "amorphous Na₂Si₂O₅", "defect": "Ti in place of Si", "method": "These results are calculated by density functional theory, in the hybrid HSE06 unless a key names another functional. The film is modelled by 6 periodic cells, with no surface, which were chosen from 8 for a low energy, a wide gap and few dangling bonds. First the learned potential PET-MAD-S 1.6 quenched them from the melt at about 70 K/ps, with springs to keep hot anions from pairing. r²SCAN then aged each by keeping whichever of over 100 local disturbances lowered it, and r²SCAN+rVV10 relaxed it to zero stress. Plain r²SCAN then relaxed its atoms once more. Each site is a random Si atom of a cell. The film only relaxes about the defect, and isn't melted or annealed with it, so an impurity that was there during growth may be bonded otherwise. Our plane-wave PAW DFT code relaxed each charge at fixed volume and spin, first in r²SCAN (500 eV) from distorted starts and from the neighbouring charges' structures, and then in HSE06 (450 eV) from the best of those, at the k-point (¼, ¼, ¼), with Γ too for the band edges. Spin–orbit coupling and zero-point motion are left out. Charged cells have Kumagai and Oba's correction, and vertical levels that of Gake et al., both in our own code, with the film's dielectric constants from perturbation theory in r²SCAN, at Γ in one to three of its cells.", "known_error": "In our tests, mostly on vacancies, H and main-group guests in oxides and nitrides, a site's thermodynamic level in HSE06 moved by 0.05 eV in VASP at the same structures (root mean square), by 0.2 in a cell four times as large, and by 0.2 with 60% more starts, which moved a mean of six sites by 0.1. Most hardly moved, and a few by 1 eV or more. Those starts moved HSE06's vertical levels by 0.4 eV, and formation energies in both HSE06 and r²SCAN by 0.2, apart from two sites in Si₃N₄. Where we compared them, HSE06's gaps of such cells lay from about 1.5 eV under measured ones (SiO₂ and AlN) to about 1 over (Nb₂O₅), so whether a level near an edge is in a real film's gap isn't settled.", "check_against_measurements": "In HSE06, eleven vertical levels in amorphous oxides were 0.9 eV from measured absorption, photoemission and detrapping energies (root mean square), which misses our bar of 0.6, though an absorption also has the attraction that these leave out. The error in a change was 1.2 eV, against 2.1 for predicting none. HSE06's thermodynamic levels in two silicate glasses failed against redox potentials in melts: under 80% of pairs were in order, and changes were worse than predicting none. A melt compensates each charge and these cells don't, and the errors follow the defect's charge, by about 1 eV for each unit.", "warnings": ["Some of these results are doubtful; see the notes after them."], "definitions": "A level is the Fermi level at which two relaxed charges are equal in energy, whatever barrier lies between them. A vertical level keeps the atoms of its first charge, and has no attraction between electron and hole. Each method's edges are its own highest filled and lowest empty levels of the same cell with nothing added. They can be tail states, and they and the film's own traps can lie on the miscoordinated atoms that a fast quench leaves. U is the level at which a charge gains an electron less that at which it loses one. It is given only at sites where every carrier is on or beside the defect, and the spin on the Ti changes in both steps with no bond between anions made or broken, so its mean needn't be the difference of the mean levels. A carrier counts as spread if under about half of it lies in a sphere of 15 atoms' volume. So small a cell can't hold a shallow, hydrogen-like state. A state with no unpaired electron is spin-restricted. Each method has its own state of each charge, which is the lowest that it found, except that one with a spread carrier has to be 0.7 eV lower to count, and one with a carrier trapped elsewhere 0.5 eV. Charges that weren't tried can be lower, as the film itself can trap further carriers. A bond is any contact within 0.45 Å of the covalent radii's sum that no third atom bridges at over 80°. Formation energies have the Fermi level at the method's own valence edge, and exchange atoms with ω-Ti and Si. They leave out what the glass itself gained, where undoing the defect shows a gain. If the Ti held all the change, its formal valence would be the charge plus 4. An atom's spin or share is that in its Voronoi cell.", "charges_tried": ["+1", "0", "−1", "−2"], "site": "5 of 6", "place_angstrom": [3.21, 1.85, 5.64], "bonds_of_the_Si_that_was_there_in_r2scan": "O at 1.56, O at 1.65, O at 1.67, O at 1.68 Å", "the_host_cells_atoms_by_number_of_bonds_in_r2scan": {"Na": {"4": 4, "5": 4, "6": 7, "7": 8, "8": 1}, "O": {"2": 10, "3": 20, "4": 20, "5": 10}, "Si": {"4": 24}}, "structure_before_relaxing_made_from_the_r2scan_host": {"lattice_angstrom": [[11.212, -0.174, -0.111], [-0.174, 11.132, -0.11], [-0.104, -0.102, 11.555]], "positions_angstrom": {"Na1": [5.94, 5.86, 9.3], "Na2": [10.01, -0.59, 6.65], "Na3": [0.56, 1.41, 0.38], "Na4": [5.95, 2.72, 0.68], "Na5": [5.17, 10.61, 11.27], "Na6": [7.38, 10.45, 8.35], "Na7": [8.25, 3.86, 3.5], "Na8": [10.91, 2.55, 9.47], "Na9": [0.76, 2.97, 3.65], "Na10": [5.43, 1.83, 3.55], "Na11": [8.13, 2.51, 9.4], "Na12": [5.4, 10.35, 6.23], "Na13": [8.38, 7.71, 6.87], "Na14": [1.48, 0.64, 8.6], "Na15": [8.56, 4.78, 6.8], "Na16": [3.31, 1.58, 1.9], "Na17": [5.76, 4.84, 4.93], "Na18": [10.99, 8.28, 4.34], "Na19": [9.06, 1.98, 5.28], "Na20": [9.24, 8.08, 0.28], "Na21": [-0.02, 8.02, 7.73], "Na22": [9.86, 3.54, 1.07], "Na23": [5.65, 1.25, 9.35], "Na24": [0.66, 6.66, 2.1], "O25": [3.17, 3.91, 11.18], "O26": [2.57, 6.58, 6.41], "O27": [7.31, 0.43, 10.59], "O28": [9.7, 2.12, 3.0], "O29": [1.32, 7.76, 11.15], "O30": [1.67, 10.01, 3.16], "O31": [2.75, 5.51, 1.7], "O32": [1.43, 10.31, 0.61], "O33": [3.87, 5.18, 8.21], "O34": [4.8, 1.42, 5.91], "O35": [0.56, 9.72, 6.09], "O36": [3.93, 7.71, 8.44], "O37": [6.63, 3.94, 10.42], "O38": [5.19, 6.34, 2.39], "O39": [8.74, 8.36, 4.24], "O40": [8.8, 5.43, 11.05], "O41": [10.51, 6.59, 9.66], "O42": [10.92, 8.49, 1.85], "O43": [4.18, 1.45, 11.22], "O44": [11.08, 0.05, 2.23], "O45": [7.02, 1.46, 7.47], "O46": [3.9, 2.65, 8.93], "O47": [2.29, 0.75, 6.46], "O48": [0.99, 5.36, 4.54], "O49": [5.09, 10.11, 8.6], "O50": [9.41, 9.13, 8.32], "O51": [9.46, 10.24, 10.78], "O52": [5.24, 0.06, 2.09], "O53": [4.67, 3.7, 2.48], "O54": [6.48, 9.72, 3.7], "O55": [3.18, 9.71, 5.28], "O56": [9.57, 1.74, 11.24], "O57": [10.0, 3.96, 5.19], "O58": [3.08, 9.49, 10.27], "O59": [3.02, 3.25, 6.51], "O60": [7.77, 7.07, 2.26], "O61": [7.65, 9.91, 6.03], "O62": [6.52, 6.37, 0.09], "O63": [5.96, 8.68, 1.29], "O64": [2.07, 7.62, 4.05], "O65": [4.12, 8.91, 3.0], "O66": [9.91, 6.08, 3.5], "O67": [0.9, 5.25, 11.29], "O68": [10.46, 6.55, 6.01], "O69": [2.55, 9.81, 7.79], "O70": [5.55, 3.65, 7.07], "O71": [6.93, 2.74, 5.05], "O72": [2.85, 1.95, 4.12], "O73": [8.38, 11.28, 1.34], "O74": [10.45, 0.46, 8.64], "O75": [9.62, 4.17, 8.8], "O76": [8.04, 6.27, 8.56], "O77": [0.51, 9.8, 9.68], "O78": [1.26, 3.33, 1.41], "O79": [1.65, 6.43, 8.89], "O80": [1.7, 1.97, 10.23], "O81": [3.62, 5.48, 4.21], "O82": [7.58, 6.01, 4.78], "O83": [7.64, 4.21, 1.4], "O84": [8.9, 10.93, 3.93], "Si85": [6.2, 2.26, 6.38], "Si86": [7.44, 4.92, -0.01], "Si87": [7.9, 9.74, 4.49], "Si88": [4.05, 3.66, 7.7], "Si89": [3.75, 9.32, 8.77], "Si90": [2.97, 6.49, 7.97], "Si91": [9.57, 0.59, 2.65], "Si92": [2.33, 6.21, 4.84], "Si93": [2.79, 9.08, 3.84], "Si94": [6.32, 7.09, 1.52], "Si95": [2.07, 4.43, 0.63], "Si96": [4.09, 5.16, 2.61], "Si97": [9.17, 5.56, 9.43], "Si98": [5.42, 9.74, 2.46], "Si99": [10.14, 10.17, 9.26], "Si100": [0.54, 9.99, 1.97], "Si101": [1.55, 9.34, 10.81], "Si102": [0.79, 6.5, 10.28], "Si103": [3.2, 2.42, 10.44], "Si104": [2.01, 10.25, 6.31], "Si105": [8.69, 0.42, 11.39], "Si106": [10.59, 5.4, 4.93], "Si107": [8.43, 6.82, 3.73], "Ti108": [3.21, 1.85, 5.64]}}, "gap_in_hse06_ev": 5.03, "gap_in_r2scan_ev": 3.93, "levels": [{"charges": "+1/0", "above_valence_edge_in_hse06_ev": 0.21, "below_conduction_edge_in_hse06_ev": 4.82, "above_valence_edge_in_r2scan_ev": -0.33, "notes_on_hse06": ["Here a carrier lies mainly on the film's atoms beyond the defect's first neighbours at charge +1, in a trap that the film has anyway or that the defect made."]}, {"charges": "0/−1", "above_valence_edge_in_hse06_ev": 4.39, "below_conduction_edge_in_hse06_ev": 0.64, "above_valence_edge_in_r2scan_ev": 3.74}, {"charges": "−1/−2", "above_valence_edge_in_hse06_ev": 5.4, "below_conduction_edge_in_hse06_ev": -0.37, "above_valence_edge_in_r2scan_ev": 4.3, "notes_on_hse06": ["Here it lies above the conduction edge, so charge −2 is at best metastable."]}], "vertical_levels": [{"from_charge": "0", "to_charge": "−1", "above_valence_edge_in_hse06_ev": 5.86, "below_conduction_edge_in_hse06_ev": -0.84, "notes_on_hse06": ["Here it lies within the conduction band."]}, {"from_charge": "−1", "to_charge": "0", "above_valence_edge_in_hse06_ev": 2.71, "below_conduction_edge_in_hse06_ev": 2.31}, {"from_charge": "−2", "to_charge": "−1", "above_valence_edge_in_hse06_ev": 1.19, "below_conduction_edge_in_hse06_ev": 3.83}], "u_by_charge_in_hse06_ev": {"−1": 1.01}, "states_in_hse06": [{"charge": "+1", "unpaired_electrons": 1, "carriers": "some trapped elsewhere in the film", "lowest_of_the_charges_tried_at_fermi_levels": "below 0.21 eV", "formation_energy_in_r2scan_ev": -0.3, "correction_included_in_hse06_ev": 0.35, "bonds_of_the_added_Ti": "O at 1.66, O at 1.85, O at 1.87, O at 1.89 Å", "atoms_with_most_spin": [{"atom": "O76", "spin": 0.62, "from_the_added_atom_angstrom": 7.2, "bonds": "Si at 1.63, Na at 2.38, Na at 2.42, Na at 2.53 Å"}, {"atom": "O75", "spin": 0.36, "from_the_added_atom_angstrom": 6.4, "bonds": "Si at 1.60, Na at 2.31, Na at 2.35, Na at 2.35 Å"}], "unpaired_electrons_tried_in_either_method": [1], "starts": {"HSE06": 3, "r²SCAN": 11}, "largest_force_ev_per_angstrom": 0.011, "relaxed_positions_of_atoms_that_moved_over_0.15_angstrom": {"Na1": [5.84, 5.91, 9.43], "Na4": [5.72, 2.91, 0.59], "Na8": [10.78, 2.43, 9.34], "Na9": [0.58, 3.06, 3.58], "Na10": [5.82, 1.85, 3.43], "Na11": [7.93, 2.48, 9.42], "Na15": [8.46, 4.64, 6.59], "Na20": [8.97, 8.69, 0.83], "O34": [4.93, 1.45, 5.71], "O35": [0.56, 9.49, 6.08], "O41": [10.59, 6.46, 9.57], "O47": [2.06, 0.64, 6.49], "O50": [9.39, 8.98, 8.35], "O59": [2.97, 3.46, 6.53], "O71": [7.09, 2.84, 5.14], "O72": [2.56, 1.98, 3.99], "O75": [9.4, 4.17, 8.69], "O80": [1.62, 2.06, 10.13]}}, {"charge": "0", "unpaired_electrons": 0, "lowest_of_the_charges_tried_at_fermi_levels": "above 0.21 eV and below 4.39 eV", "formation_energy_in_r2scan_ev": -0.63, "bonds_of_the_added_Ti": "O at 1.67, O at 1.85, O at 1.87, O at 1.88 Å", "unpaired_electrons_tried_in_either_method": [0], "starts": {"HSE06": 1, "r²SCAN": 10}, "largest_force_ev_per_angstrom": 0.03, "relaxed_positions_of_atoms_that_moved_over_0.15_angstrom": {"Na4": [5.83, 2.89, 0.61], "Na9": [0.56, 3.07, 3.58], "Na10": [5.8, 1.84, 3.44], "O34": [4.9, 1.45, 5.73], "O35": [0.53, 9.5, 6.12], "O47": [2.0, 0.67, 6.44], "O59": [2.96, 3.48, 6.55], "O72": [2.57, 2.02, 3.98], "Ti108": [3.08, 1.9, 5.56]}}, {"charge": "−1", "unpaired_electrons": 1, "carriers": "on or beside the defect", "lowest_of_the_charges_tried_at_fermi_levels": "above 4.39 eV", "formation_energy_in_r2scan_ev": 3.11, "correction_included_in_hse06_ev": 0.23, "bonds_of_the_added_Ti": "O at 1.74, O at 1.95, O at 2.00, O at 2.04 Å", "atoms_with_most_spin": [{"atom": "Ti108", "spin": 0.89}], "unpaired_electrons_tried_in_either_method": [1], "starts": {"HSE06": 1, "r²SCAN": 11}, "largest_force_ev_per_angstrom": 0.031, "relaxed_positions_of_atoms_that_moved_over_0.15_angstrom": {"Na2": [10.18, -0.66, 6.59], "Na6": [7.44, 10.56, 8.26], "Na14": [1.47, 0.82, 8.49], "Na16": [3.33, 1.03, 1.71], "Na21": [-0.12, 7.85, 7.74], "O25": [3.17, 3.83, 11.31], "O35": [0.6, 9.29, 6.2], "O36": [3.85, 7.83, 8.37], "O47": [1.67, 0.61, 6.27], "O53": [4.81, 3.8, 2.55], "O59": [2.87, 3.46, 6.64], "O68": [10.33, 6.42, 6.04], "O69": [2.63, 10.09, 7.77], "O72": [2.78, 1.86, 3.73], "O78": [1.03, 3.47, 1.37], "Si104": [1.88, 10.19, 6.32], "Ti108": [2.93, 1.85, 5.46]}}, {"charge": "−2", "unpaired_electrons": 0, "carriers": "on or beside the defect", "formation_energy_in_r2scan_ev": 7.41, "correction_included_in_hse06_ev": 0.99, "bonds_of_the_added_Ti": "O at 1.73, O at 1.76, O at 1.92, O at 2.25, Si at 2.61 Å", "other_minima": [{"uncorrected_energy_over_this_in_hse06_ev": 0.48, "unpaired_electrons": 2, "carriers": "some trapped elsewhere in the film"}], "unpaired_electrons_tried_in_either_method": [0, 2], "starts": {"HSE06": 2, "r²SCAN": 15}, "largest_force_ev_per_angstrom": 0.025, "relaxed_positions_of_atoms_that_moved_over_0.15_angstrom": {"Na3": [0.6, 1.61, -0.16], "Na5": [4.96, 10.87, 11.11], "Na6": [7.24, 10.56, 8.29], "Na8": [11.87, 3.69, 7.98], "Na9": [0.74, 2.93, 4.02], "Na10": [5.24, 1.77, 3.74], "Na11": [9.02, 2.28, 9.2], "Na12": [5.23, 10.4, 6.16], "Na14": [1.05, 1.1, 8.2], "Na15": [8.34, 4.63, 6.86], "Na16": [3.17, 1.73, 1.89], "Na19": [9.17, 2.03, 5.38], "Na22": [10.0, 3.43, 1.08], "Na23": [6.25, 2.03, 9.43], "O25": [3.18, 4.12, 11.06], "O29": [1.46, 7.85, 10.91], "O33": [4.05, 5.16, 8.06], "O34": [5.07, 1.45, 6.06], "O36": [3.94, 7.51, 8.77], "O37": [6.77, 3.91, 10.47], "O42": [10.98, 8.43, 1.69], "O43": [3.97, 1.65, 11.26], "O45": [7.49, 1.69, 7.38], "O46": [4.23, 2.81, 8.95], "O47": [2.72, 0.39, 6.96], "O49": [5.03, 9.91, 8.37], "O57": [9.94, 4.09, 5.3], "O58": [3.07, 9.69, 10.16], "O59": [1.28, 2.57, 6.34], "O67": [0.89, 5.4, 11.4], "O68": [10.54, 6.69, 6.02], "O69": [2.42, 9.11, 7.72], "O70": [5.84, 3.73, 7.07], "O71": [7.05, 2.78, 4.95], "O74": [10.21, 0.46, 8.68], "O75": [9.89, 4.26, 8.75], "O77": [0.44, 9.95, 9.65], "O78": [1.33, 3.3, 1.26], "O79": [1.68, 6.13, 8.87], "O80": [1.74, 2.38, 9.77], "O83": [7.79, 4.23, 1.42], "Si85": [6.42, 2.29, 6.35], "Si88": [4.23, 3.6, 7.5], "Si89": [3.72, 9.15, 8.73], "Si101": [1.56, 9.45, 10.69], "Si103": [3.24, 2.64, 10.26], "Si104": [2.05, 10.08, 6.44], "Ti108": [2.89, 1.99, 5.93]}}], "notes_on_the_results": {"warnings": ["HSE06 often shares a hole between two O in silica, as at five of our six sites of Al there, where spin resonance finds it on one."]}}